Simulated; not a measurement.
{"formula": "Tl6TeO12", "space_group": "R-3", "property": "electric field gradients and quadrupole couplings", "method": {"name": "r²SCAN", "program": "dft", "known_error": "In our tests on 74 crystals, 83 quadrupole couplings of various elements lay typically 10% from the measured ones, and within 25% four times in five, though small ones can be far off."}, "notes": ["The gradients are for atoms at rest. Vzz is the tensor's principal value of largest size. A coupling is the size of eQVzz/h, for the isotope's tabulated quadrupole moment Q (Stone, IAEA, INDC(NDS)-0833, 2021). A site's number counts its element's sites in the structure's order.", "Spin–orbit coupling is left out, which can move the gradients at and beside Tl and Te. In our tests it moved some heavy elements' by next to nothing, and Bi's in Bi₂Se₃ by over half.", "We haven't compared a gradient at Tl with measurement, so the known error doesn't cover it."], "caution": "Some of these results are doubtful; see the notes after them.", "structure": {"cell": {"a": 9.711, "c": 9.519}, "sites": [["Tl", "18f", 0.0445, 0.2581, 0.6509], ["Te", "3a", 0, 0, 0], ["O", "18f", 0.0226, 0.2244, 0.399], ["O", "18f", 0.0387, 0.1833, 0.8885]], "relaxed_in": "r²SCAN", "starting_structure": "a measured one from the Crystallography Open Database"}, "values": {"sites": {"Tl": {"Vzz_1e21_V_per_m2": -32.2, "asymmetry": 0.22}, "Te": {"Vzz_1e21_V_per_m2": 1.33, "asymmetry": 0.0}, "O1": {"Vzz_1e21_V_per_m2": -5.87, "asymmetry": 0.9, "Vzz_axis": "at 87° to its shortest bond (to Tl)", "isotope": "17O", "quadrupole_coupling_size_MHz": 3.64, "highest_NQR_line_MHz": 0.978}, "O2": {"Vzz_1e21_V_per_m2": 10.2, "asymmetry": 0.3, "Vzz_axis": "towards a neighbouring Te", "isotope": "17O", "quadrupole_coupling_size_MHz": 6.32, "highest_NQR_line_MHz": 1.87}}}, "ground_state": {"method": "r²SCAN", "program": "dft", "energy_above_hull_meV_per_atom": 0, "magnetic_order": "none"}, "notes_on_the_results": {"notes": ["By Löwdin's projections, O1's p orbital along the axis of Vzz holds 1.73 electrons, and the two across it 1.58 each on average; O2's p orbital along the axis of Vzz holds 1.49 electrons, and the two across it 1.75 each on average. These counts move charge from anions to cations, so they compare only between sites with like neighbours, and to about 0.03 electron. In our tests such counts followed large changes of a gradient, but not always those of about 10%.", "Where the asymmetry is near 1, Vzz's sign and axis say little.", "The remaining notes are on the crystal's structure and ground state.", "In r²SCAN, a gap as narrow as this crystal's is often half the real one, or less."]}, "run_times": {"this_property": ["r²SCAN single point with electric field gradients, 2 runs (19 atoms): 9 s (325 k-points) and 22 s (896 k-points) on 16 vCPUs (AMD EPYC).", "r²SCAN single point (19 atoms, 325 k-points): 12 s on 16 vCPUs (AMD EPYC).", "Together these used 11 vCPU-minutes."]}}